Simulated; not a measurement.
{"material": "amorphous Si₅₀K₂₉B₂₁ oxide", "nominal_atomic_percent": {"B": 8.54, "K": 11.79, "O": 59.35, "Si": 20.33}, "how_its_cells_were_made": "The learned potential PET-MAD-S 1.6 cooled 6 melts of about 98 atoms (starting temperature 3900 to 4500 K) at 110 to 120 K/ps, with its pressure corrected to DFT's, to 45% of their starting temperature, and then to 300 K in a few ps. VASP, in r²SCAN+rVV10 without spin, then relaxed each glass's atoms and volume at 0 K. Springs kept the hot anions from pairing. So fast a quench leaves more disorder than a real glass has, and the composition may really crystallise or unmix.", "cell": "Number 2 of 6. One cell's values scatter about the glass's.", "atoms_in_the_cell": {"B": 9, "K": 11, "O": 59, "Si": 20}, "structure": {"method": "A learned potential's quench, last relaxed in r²SCAN+rVV10 by our DFT code.", "cubic_cell_side_angstrom": 11.414, "positions_angstrom": {"B": [[3.27, 9.17, 1.83], [10.24, 8.91, 2.63], [0.72, 2.14, 2.05], [0.85, 3.79, 0.23], [11.4, 1.78, 4.32], [4.2, 2.23, 7.69], [1.12, 10.37, 7.94], [6.98, 9.44, 11.07], [3.27, 4.03, 6.02]], "K": [[5.65, 5.09, 9.95], [9.02, 0.44, 2.51], [3.62, 9.5, 9.82], [6.71, 3.23, 1.48], [7.71, 6.77, 2.13], [1.29, 6.17, 3.76], [6.28, 3.82, 5.32], [3.62, 3.62, 2.56], [4.65, 7.54, 6.02], [10.27, 5.37, 9.61], [2.71, 0.55, 5.16]], "O": [[1.25, 6.98, 9.88], [11.04, 0.36, 4.52], [9.29, 6.16, 6.89], [10.28, 8.15, 9.57], [9.67, 0.42, 6.81], [9.05, 1.7, 11.34], [7.92, 7.94, 5.44], [3.41, 7.06, 11.16], [11.35, 8.27, 2.99], [1.94, 9.35, 1.88], [1.1, 1.86, 3.32], [0.96, 9.1, 8.37], [6.77, 1.41, 3.78], [6.44, 10.46, 10.31], [8.1, 3.97, 10.18], [6.5, 9.2, 0.93], [10.51, 5.03, 4.69], [1.8, 11.26, 8.74], [10.08, 9.53, 5.63], [5.37, 11.32, 5.52], [4.58, 0.94, 7.7], [7.06, 0.06, 7.53], [1.42, 4.83, 11.0], [0.71, 10.79, 6.7], [1.0, 2.26, 8.11], [6.09, 0.36, 1.07], [2.66, 5.79, 1.56], [8.42, 4.36, 3.0], [4.37, 0.69, 10.44], [2.16, 1.91, 10.43], [11.13, 3.28, 11.05], [3.97, 2.86, 6.48], [1.24, 3.28, 1.45], [0.81, 9.3, 11.05], [8.12, 8.13, 8.04], [3.76, 4.79, 5.07], [7.84, 10.61, 4.91], [6.59, 6.17, 6.94], [10.93, 4.21, 7.24], [3.95, 8.02, 2.18], [8.72, 1.72, 8.74], [9.06, 10.45, 8.93], [4.04, 10.25, 1.43], [4.04, 2.89, 8.88], [5.41, 5.9, 1.35], [4.92, 9.71, 7.58], [9.01, 8.99, 3.27], [10.26, 2.5, 3.75], [6.69, 1.76, 10.33], [7.95, 8.64, 10.58], [11.23, 0.87, 10.08], [10.42, 9.48, 1.37], [5.95, 10.28, 3.27], [0.66, 7.12, 0.89], [11.28, 1.32, 1.33], [2.01, 4.22, 6.6], [0.5, 2.31, 5.57], [8.79, 3.73, 5.65], [4.34, 3.15, 0.12]], "Si": [[7.88, 7.04, 6.85], [5.63, 10.35, 1.73], [8.58, 0.29, 7.99], [0.48, 8.39, 9.77], [9.87, 4.84, 6.2], [5.9, 0.49, 10.86], [1.86, 6.37, 0.01], [5.5, 11.1, 7.15], [9.43, 3.85, 4.08], [10.71, 11.01, 5.9], [1.2, 1.25, 9.32], [0.54, 8.72, 1.26], [8.16, 2.42, 10.1], [8.87, 8.88, 9.23], [10.65, 1.75, 11.3], [4.03, 6.62, 1.26], [0.76, 3.23, 6.85], [3.77, 2.24, 10.4], [6.5, 11.41, 4.37], [8.69, 9.24, 4.85]]}}, "density": {"method": "The volume that VASP's r²SCAN+rVV10 gave after the learned potential's quench.", "known_error": "It was 4% from the measured density (root mean square) in 45 oxide glasses and dense films.", "g_per_cm3": 2.27}, "thermal_conductivity": {"method": "Calculated by the harmonic theory of Allen and Feldman, in r²SCAN+rVV10 without spin, by our plane-wave PAW DFT code. That relaxed the cell's atoms again at its volume, to 0.003 eV/Å, and found its force constants by perturbation theory, at 500 eV and Γ. They were interpolated to 4×4×4 wavevectors, with the long-ranged forces of the Born charges. A mode's diffusivity sums its couplings to the others by the heat flux, and we gave that sum's delta function a Gaussian's standard deviation of 1.4 meV, which is four spacings of the lower half of the modes. The modes have Bose–Einstein statistics, and the structure is frozen at every temperature. Anharmonicity, the long free paths of sound waves, any electrons' heat and a film's interfaces are left out.", "known_error": "It usually reads low, and it failed its check on films. For about 55 bulk oxide glasses at room temperature, it gave a median 0.8 of the measured value, and 0.65 to 1.1 for eight in ten. About a quarter of those were measured as diffusivities, which we multiplied by our own heat capacities. For 19 oxide and nitride films the median was 0.8 too, but that range was 0.5 to 1.6, and it predicted the changes between one laboratory's films no better than assuming none. In–Zn and In–Ga–Zn oxides read 0.45 to 0.75, and no oxide of Hf or Zr could be checked. Other temperatures are nearly unchecked, and the cold values can be much lower still, as Si₃N₄'s was at 100 K.", "cautions": ["Some of these results are doubtful; see the notes after them."], "at_300_k_w_per_m_k": 0.599, "along_x_y_and_z_at_300_k_w_per_m_k": [0.591, 0.512, 0.695], "by_temperature_w_per_m_k": {"100 K": 0.338, "150 K": 0.439, "200 K": 0.509, "250 K": 0.56, "300 K": 0.599, "400 K": 0.653, "500 K": 0.688, "600 K": 0.712}, "notes_on_the_results": {"cautions": ["In this cell, some interpolated modes away from Γ are imaginary, and are left out."]}}, "dielectric_response": {"method": "Perturbation theory in r²SCAN+rVV10 by our DFT code, on a shifted 2×2×2 mesh, with the ions' part from the harmonic modes at Γ. One soft mode can dominate that part in a cell.", "known_error": "These weren't themselves checked against measurements. In 356 oxide cells both constants were a median 2% above those of a method in VASP, whose static constant erred by about 25% against measured oxides. That one was 1.6 to 1.8 times too high for five of nine films with much La or Zr, and only 0.4 to 0.6 of the four highest measured constants, those of Nb₂O₅, SrTa₂O₆, LaLuO₃ and a bismuth borate.", "electronic_dielectric_constant": 2.21, "static_dielectric_constant": 8.69, "mean_born_charges_e": {"B": 2.15, "K": 1.18, "O": -1.58, "Si": 3.06}}, "run_times": ["r²SCAN+rVV10 relaxation, perturbation theory with a field and Allen–Feldman sums in our DFT code (99 atoms): 462 s on 16 vCPUs (AMD EPYC)."]}